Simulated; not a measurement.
{"fragment": "cyclo[CH(O)CH2CHCHCHCH]", "formula": "C6H7O", "face": "Ru(10-15)", "about": "Part of a network of reactions for the thermal atomic layer deposition of Ru on itself. The slab was cut from the crystal at rev-vdW-DF2's lattice (a = 2.711, c = 4.276 Å), and is 7.2 Å thick, with its lowest 50% of atoms held. It has narrow (0001) terraces, between steps of both close-packed sorts. In rev-vdW-DF2's tests of this slab with Cl, CO and an adatom, a finer k-mesh than the energies' moved an energy of adsorption by up to 0.01 eV (0.6%), a wider cell (where the site was the same) by 0.01 eV (0.6%), and more held layers by 0.13 eV (7.0%), where the percentages are of those energies' mean size.", "method": "Plane-wave PAW DFT. rev-vdW-DF2 made the structures and vibrations, from starts that learned potentials proposed, and r²SCAN+rVV10, optB88-vdW and RPBE are single points on those structures. optB88-vdW is close kin to rev-vdW-DF2, so their agreement shows little, and RPBE has no dispersion, so it binds large fragments too weakly. A star marks what is adsorbed. Each fragment is alone in its cell on a clean face, where a film that grows is crowded and rough. Energies are electronic, with no zero-point energy unless they say so. The slab is Ru80, with its lowest 40 atoms held, in a cell of 1.35 nm² by 25 Å, with a dipole correction. Its k-mesh is 2×2 shifted for structures and 3×3 for energies, which are extrapolated from a Gaussian smearing of 0.2 eV. Each energy had a search for lower electronic states. rev-vdW-DF2's also tested for a magnet, and the other methods have spin only where it found one. Free molecules and solids were relaxed in rev-vdW-DF2 too, in cells and meshes of their own, and each method has one cutoff for them and the slab. Atoms count as bonded within 1.22 times the sum of their covalent radii plus 0.1 Å, and hollows of different stacking aren't told apart. Wavenumbers are with the slab held still, so by the reduced mass the stretch of a bond to one of its atoms is too low, by up to about half where that atom is much the lighter.", "search": "The learned potential PET-MAD relaxed 112 starts, which were made by docking it at random sites. It then tried 96 changes to the lowest. Another learned potential relaxed 144 more starts. DFT relaxed 5 of the proposed structures.", "known_errors": ["Against 9 binding energies of H, O and small molecules on Ru, Rh and Ir, derived from measurements, the mean absolute error was 0.33 eV (29% of the mean size) in rev-vdW-DF2, 0.49 (43%) in r²SCAN+rVV10, 0.33 (29%) in optB88-vdW and 0.29 (25%) in RPBE. In rev-vdW-DF2, all of them were too strong. RPBE's error is mostly that of NH₃ and two alkanes, which it binds too weakly or not at all. In rev-vdW-DF2, 7 differences between them of over 0.2 eV (0.61 on average) were 25% off, and 100% had the right sign. So rev-vdW-DF2 missed our pass mark (0.2 eV and 25%, with differences under 50% off and 85% right in sign). Trends between faces are barely tested. No measured case had a halogen, a precursor or a large ligand, or was on Mo or a compound.", "A random 75 early fragments were searched again, about three times as hard and from another seed. In rev-vdW-DF2 that found a state over 0.1 eV lower (3% of a mean formation energy) in 6 of them, by at most 0.8 eV. The larger ones among them had had about 50 to 65 starts on PET-MAD, where later ones have 112."], "first_starts_that_became_something_else_on_PET-MAD": {"cyclo[C(O)CH2CHCHCHCH]* + H*": 19, "cyclo[CCHCH2CH(O)CHCH]* + H*": 3, "cyclo[C(O)CH2CHCHCCH]* + 2 H*": 1, "[CH]1[CH][CH2][CH]2[O][CH]2[CH]1*": 1, "others": 7}, "formation_energy_eV": {"reaction": "H2O(g) + 6 CH4(g) → cyclo[CH(O)CH2CHCHCHCH]* + 9.5 H2(g)", "rev-vdW-DF2": 4.2, "r²SCAN+rVV10": 4.68, "optB88-vdW": 4.2, "RPBE": 6.98, "range": "2.78 eV, 55% of their mean size (0.48 eV without RPBE)", "signs": "agree"}, "in_rev-vdW-DF2": {"bonded": "O to 3 Ru; C to 1 Ru (×4)", "bonds_to_the_slab_Å": {"O1–Ru(s)": [2.08, 2.14, 2.21], "C4–Ru(s)": [2.16], "C6–Ru(s)": [2.24], "C8–Ru(s)": [2.25], "C10–Ru(s)": [2.16]}, "own_bonds_Å": {"O1–C2": 1.49, "C2–C4": 1.52, "C4–C6": 1.43, "C6–C8": 1.45, "C8–C10": 1.43, "C2–C12": 1.52, "C10–C12": 1.51}, "bader_charge_e": -0.81, "bader_charges_e": {"O1": -0.97, "C2": 0.39, "C4": -0.14, "C6": -0.11, "C8": -0.11, "C10": -0.13, "C12": 0.05}, "work_function_eV": {"clean": 4.87, "with_it": 4.29}, "d_band_centre_of_the_bonded_atoms_when_clean_eV": -1.45, "largest_move_of_a_slab_atom_Å": 0.11, "wavenumbers_cm-1": "67 127 152 249 273 318 356 386 450 498 538 556 614 704 745 762 805 828 850 880 921 947 973 1050 1091 1124 1172 1242 1264 1296 1318 1350 1387 1400 1423 2883 2938 2950 2978 3030 3058 3077", "poses_and_their_eV_above_it_on_the_structures_mesh": [["O to 3 Ru; C to 1 Ru (×4)", 0.0], ["O to 2 Ru; C to 1 Ru (×3)", 0.04], ["O to 2 Ru; C to 1 Ru (×3); C to 2 Ru", 0.08], ["O to 2 Ru; C to 1 Ru (×3); C to 2 Ru; H to 1 Ru", 0.44]], "structure_Å": "O1 0.00 0.00 0.17; C2 0.38 0.21 1.59; H3 -0.56 0.56 2.06; C4 1.44 1.28 1.72; H5 1.08 2.25 2.06; C6 2.80 0.92 2.03; H7 3.46 1.66 2.48; C8 3.22 -0.47 2.03; H9 4.24 -0.70 2.33; C10 2.23 -1.50 1.92; H11 2.53 -2.50 2.28; C12 0.78 -1.14 2.17; H13 0.61 -1.09 3.27; H14 0.10 -1.91 1.78; Ru(s) 0.26 1.35 -1.47; Ru(s) 0.56 -1.38 -1.47; Ru(s) -1.87 -0.26 -0.72; Ru(s) 2.56 1.57 -0.10; Ru(s) 2.91 -1.15 -0.10"}, "run_times": ["a search for a fragment's poses with the learned potential PET-MAD (94 atoms): 731 s on 16 vCPUs (AMD EPYC).", "relaxations with a learned potential, and not DFT (94 atoms): 21 s on one shared H100.", "rev-vdW-DF2 relaxation of a slab, 6 runs (80 to 94 atoms): 45 to 822 s each on 16 vCPUs (AMD EPYC, Intel Xeon).", "rev-vdW-DF2 single point on a slab, with a search for lower electronic states, 3 runs (80 to 94 atoms): 31 to 621 s each on 16 vCPUs (AMD EPYC).", "r²SCAN+rVV10 single point on a slab, with a search for lower electronic states, 2 runs (80 to 94 atoms): 170 to 237 s each on 16 vCPUs (AMD EPYC).", "optB88-vdW single point on a slab, with a search for lower electronic states, 2 runs (80 to 94 atoms): 45 to 73 s each on 16 vCPUs (AMD EPYC).", "RPBE single point on a slab, with a search for lower electronic states, 2 runs (80 to 94 atoms): 39 to 57 s each on 16 vCPUs (AMD EPYC).", "rev-vdW-DF2 force constants of an adsorbate by finite differences in the DFT code, 3 runs (94 atoms): 543 to 1,047 s each on 16 vCPUs (AMD EPYC)."]}